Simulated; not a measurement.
{"formula": "Au6ZnIn", "space_group": "Fmmm", "property": "Bader charges", "method": {"name": "r²SCAN, with Bader's analysis of the density", "program": "our DFT code", "known_error": "In our tests on over 100 crystals, our DFT code's and VASP's mean charges of an element differed by 0.01 e in the median, and by about 0.3 e at most, in perchlorates, where our DFT code's match a calculation with all the electrons."}, "notes": ["Sites are numbered by element in the order of the structure's list, and are given only where an element's atoms differ by 0.05 e or more.", "A Bader charge is not an oxidation state: in a salt it's usually smaller, and in an alloy it also counts how the atoms share the space.", "Our own script averages the atoms' charges, and gives any maximum of the density on a bond between two like atoms of a non-metal or metalloid to those atoms.", "Electrons between the atoms, as in an electride, count as an atom's unless the density has a maximum there.", "The values leave out spin–orbit coupling."], "values": {"mean_charges_e": {"Au": -0.27, "Zn": 0.69, "In": 0.94}, "charges_of_unlike_sites_e": {"Au1": -0.17, "Au2": -0.32}, "mean_basin_volumes_Å3": {"Au": 19.3, "Zn": 12.0, "In": 15.1}}, "structure": {"cell": {"a": 6.965, "b": 7.192, "c": 11.397}, "sites": [["Au", "8i", 0, 0, 0.2422], ["Au", "16j", 0.25, 0.25, 0.1231], ["Zn", "4a", 0, 0, 0], ["In", "4b", 0, 0, 0.5]], "relaxed_in": "r²SCAN", "starting_structure": "a calculated one from the Alexandria database"}, "ground_state": {"method": "r²SCAN", "program": "our DFT code", "energy_above_hull_meV_per_atom": 47, "magnetic_order": "none"}, "run_times": {"this_property": ["Our DFT code, r²SCAN single point with Bader charges (8 atoms, 720 k-points): 33 s on 4 vCPUs (AMD EPYC)."]}}